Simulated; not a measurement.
{"subject": "A step of wet etching: the Si–Si bond of Si(OH)₃–Si(SiH₃)₂GeH₃, attacked in water by F⁻, with 3 further water molecules", "context": "The cluster is a free molecule that stands for one site of SiGe, with no lattice to hold it. The etchant is met in ammonium fluoride and buffered HF. Clusters and etchants are crossed systematically, so this needn't be a workable etch, and one step's rate isn't a film's etch rate.", "cluster_smiles": "O[Si:1](O)(O)[Si:2]([SiH3])([SiH3])[GeH3]", "etchant_smiles": "[F-:3]", "numbered_atoms": "1 is the centre, 2 leaves it, and 3 or an atom like it attacks. Protons on N, O, S and halogens are free to move, so the names are of the starting forms.", "total_charge": -1, "method": {"search": "A learned potential (OrbMol-v2), with a correction for the solvent that we fitted to DFT, searched at random for the complexes, intermediates and saddles, with protons passing directly or by way of the other molecules. It kept only paths on which the named etchant breaks the named bond, though a water may bind the centre too, and which leave the cluster's other bonds whole. So an attack by another of the molecules, on another bond or on a capping group may be faster. Most of that search ran on a quicker network that we taught to copy the potential, which then refined the lowest. All structures are closed shells, so no path by way of radicals, or of the solid's own electrons and holes, was searched.", "structures_and_vibrations": "B3LYP-D4 in PySCF, in a C-PCM continuum of water with SMD's radii (but at least 2 Å for metals), then converged the lowest candidates, followed each saddle downhill to both its ends by relaxations in short steps, and gave the vibrations, by differences of its forces. Its basis is def2-SVP on H to F, and def2-TZVP on heavier atoms without the main groups' f functions, with diffuse functions on N, chalcogens and halogens. Every structure, vibration and energy here is from DFT or beyond. ", "energies": "Final energies are single points by PySCF, in the def2-TZVPD basis with density fitting, in SMD's continuum of water at 25 °C, with SMD18's radii for Br and I and at least 2 Å for each metal. Elements past Kr have def2's scalar-relativistic core potentials, and there is no other relativity, no spin–orbit coupling and no counterpoise correction. The second continuum is C-PCM, with 1.2 times the van der Waals radii (1.32 Å for H, and at least 2.4 Å for metals) and no surface tensions. The values in a vacuum are on the same structures. There most ions with two or more negative charges don't bind their last electrons, which only the basis holds in. CCSD(T) is a composite estimate of its basis limit in a vacuum, with ωB97M-V's solvation energy added: Hartree–Fock in quadruple zeta, MP2's correlation extrapolated from triple and quadruple zeta (both by PySCF), and Psi4's DLPNO-CCSD(T) less its local MP2 in triple zeta, with its normal cut-offs, but for a tight one on pairs and looser ones on triples. The bases are jun-cc-pV(n+d)Z for H, B to F and Al to Cl, cc-pwCVnZ for the d block, and aug-cc-pwCVnZ less its highest diffuse shell for the heavier p block, with core potentials from Cu on. The d block's outer cores and the heavier p block's d shells are correlated, and other cores are frozen. On 14 small reactions of ours, the local approximation was 0.014 eV (0.6% of their mean size) from canonical CCSD(T) on average, and at most 0.04 eV (3%), and bound every complex a little too weakly.", "charges_and_bond_orders": "Charges, Wiberg's bond orders (both in intrinsic atomic orbitals) and frontier levels are ωB97M-V's in SMD. Atoms are numbered by their lines in that point's own structure, and angles are in degrees.", "free_energies": "A free energy adds to each method's energy the zero-point and thermal terms of a rigid rotor and harmonic oscillator, with Grimme's free-rotor entropy for soft modes, at 1 mol/L. Each state is the lowest arrangement that was found for it, with no symmetry number or entropy of conformers, so values are for one bond. Changes of conformer and of hydrogen bonds, the moves of protons away from an intermediate's centre or within the reactants' and products' complexes, and a metal's uptake of water are all taken to be fast.", "barriers_and_rates": "The barrier is the largest rise in free energy along the path, from the separate reactants, their complex, or any intermediate that is reached before that rise's top. B3LYP-D4, with estimated thermal terms, judges which minima off the path are so reached. But where such a minimum seemed deep enough to raise the barrier, and its way in lay within about 30 kJ/mol of that top, ωB97M-V at 25 °C settles it for all methods. Every method's barrier is along the path that is lowest by ωB97M-V, which needn't be its own lowest. Rates are Eyring's, with no tunnelling or recrossing. The continuum is that of pure water at 25 °C at every temperature, which is a rough stand-in for a hot or concentrated bath, and its own entropy is counted in the energy. Bringing molecules together costs a gas's entropy here, so a barrier from the separate reactants probably grows too fast with temperature, by roughly 15 kJ/mol in 100 K, and these rates give no reliable activation energy."}, "known_errors": "These calculations missed their check against measurements, in every method. On 31 measured rates of molecules in water, ωB97M-V's barriers are 13 kJ/mol (17%) off on average, which is over a hundredfold in rate. It orders 49 of 53 clearly different pairs of molecules' rates rightly, but its differences are about as far off as the measured ones are large. Against 19 etch rates of Si, Ge and their compounds, each taken as one site's barrier, it's 27 kJ/mol (30%) off, and orders only 16 of 21 clear pairs rightly, so it doesn't predict selectivities. Its 22 activation energies are 30 kJ/mol (51%) too low on average. No molecule tested an oxidation, fluoride's attack on Si, or any bond of Si or Ge but Si–O, and nothing tested HfO₂, ZrO₂, a low-k film or any III–V compound but AlN. For Si–Si and Si–H bonds, ωB97M-V's barriers are 4 kJ/mol (5%) off on average against five etch rates of silicon, in baths with no oxidant. In our own tests, three new searches in place of the one, with an earlier and less thorough way of following them up, moved 102 barriers by 4 kJ/mol (6%) on average, 13 of them by over 10, and by at most 26. Converging and vibrating the structures again in a triple-zeta basis on every atom moved 21 smaller cases' barriers by 1.2 kJ/mol (1.4%) on average, and by at most 4. The forces leave out the grid's response. Adding it, on a finer grid, moved 34 structures' free energies by 0.3 kJ/mol on average (0.4% of a typical barrier), and by at most 3.", "separate_reactants": {"about": "The zero of every level is the cluster alone at 1 mol/L, and the etchant together with its waters at 1 mol/L, each in the continuum.", "cluster": {"centre": "Si2", "centre's_charge": 1.59, "centre's_neighbours": [{"atoms": "Si2–Si5", "group": "Si(Ge)(Si)(Si), which leaves", "length_ang": 2.332, "bond_order": 0.88, "charge": -0.25}, {"atoms": "Si2–O1", "group": "OH", "length_ang": 1.649, "bond_order": 0.74, "charge": -0.91, "hydrogen_bonds_accepted": 0, "angle_from_the_leaving_atom": 113}, {"atoms": "Si2–O3", "group": "OH", "length_ang": 1.649, "bond_order": 0.74, "charge": -0.91, "hydrogen_bonds_accepted": 0, "angle_from_the_leaving_atom": 114}, {"atoms": "Si2–O4", "group": "OH", "length_ang": 1.649, "bond_order": 0.76, "charge": -0.91, "hydrogen_bonds_accepted": 0, "angle_from_the_leaving_atom": 106}], "highest_filled_eV": -9.617, "lowest_empty_eV": 0.72}, "etchant_with_its_waters": {"molecules": "F⁻ + 3 H₂O", "highest_filled_eV": -11.043, "imaginary_modes_counted_as_real_per_cm": ["44i"]}}, "mechanism": "associative: the centre takes a new group, and the bond breaks afterwards", "lowest_path_found": [{"point": "the reactants' complex", "molecules": "GeSi₄H₁₂O₃ + F⁻ + 3 H₂O", "free_energy_at_25_C_kJ_per_mol": {"ωB97M-V": 12.4, "PBE0-D3(BJ)": 8.6, "r²SCAN-D4": 2.8, "LC-ωPBE-D3(BJ)": 17.1, "ωB97M-V in C-PCM": 6.0}, "energy_without_thermal_terms_by_ωB97M-V_kJ_per_mol": -64.0, "centre": "Si2", "centre's_charge": 1.57, "centre's_neighbours": [{"atoms": "Si2–Si5", "group": "Si(Ge)(Si)(Si), which leaves", "length_ang": 2.335, "bond_order": 0.87, "charge": -0.24}, {"atoms": "Si2–O1", "group": "OH", "length_ang": 1.64, "bond_order": 0.78, "charge": -0.96, "hydrogen_bonds_accepted": 0, "angle_from_the_leaving_atom": 108}, {"atoms": "Si2–O3", "group": "OH", "length_ang": 1.652, "bond_order": 0.74, "charge": -0.94, "hydrogen_bonds_accepted": 0, "angle_from_the_leaving_atom": 110}, {"atoms": "Si2–O4", "group": "OH", "length_ang": 1.643, "bond_order": 0.77, "charge": -0.94, "hydrogen_bonds_accepted": 0, "angle_from_the_leaving_atom": 109}]}, {"point": "saddle 1", "what": "Between the two ends of its descents, Si2–F9 forms.", "unstable_mode_per_cm": "141i", "that_mode_mostly_changes": ["Si2–F9"], "free_energy_at_25_C_kJ_per_mol": {"ωB97M-V": 36.5, "PBE0-D3(BJ)": 43.9, "r²SCAN-D4": 36.7, "LC-ωPBE-D3(BJ)": 46.0, "ωB97M-V in C-PCM": 42.6}, "energy_without_thermal_terms_by_ωB97M-V_kJ_per_mol": -48.6, "centre": "Si2", "centre's_charge": 1.59, "centre's_neighbours": [{"atoms": "Si2–Si5", "group": "Si(Ge)(Si)(Si), which leaves", "length_ang": 2.337, "bond_order": 0.84, "charge": -0.23}, {"atoms": "Si2–O1", "group": "OH", "length_ang": 1.677, "bond_order": 0.69, "charge": -0.96, "hydrogen_bonds_accepted": 0, "angle_from_the_leaving_atom": 104}, {"atoms": "Si2–O3", "group": "OH", "length_ang": 1.663, "bond_order": 0.73, "charge": -0.92, "hydrogen_bonds_accepted": 0, "angle_from_the_leaving_atom": 117}, {"atoms": "Si2–O4", "group": "OH", "length_ang": 1.68, "bond_order": 0.68, "charge": -0.88, "hydrogen_bonds_accepted": 1, "angle_from_the_leaving_atom": 117}, {"atoms": "Si2–F9", "group": "F", "length_ang": 2.233, "bond_order": 0.2, "charge": -0.71, "hydrogen_bonds_accepted": 1, "angle_from_the_leaving_atom": 80}]}, {"point": "intermediate 1", "what": "an adduct", "molecules": "GeSi₄H₁₂O₃F⁻ + 3 H₂O", "free_energy_at_25_C_kJ_per_mol": {"ωB97M-V": 21.1, "PBE0-D3(BJ)": 28.3, "r²SCAN-D4": 20.6, "LC-ωPBE-D3(BJ)": 30.8, "ωB97M-V in C-PCM": 19.5}, "energy_without_thermal_terms_by_ωB97M-V_kJ_per_mol": -57.8, "centre": "Si2", "centre's_charge": 1.61, "centre's_neighbours": [{"atoms": "Si2–Si5", "group": "Si(Ge)(Si)(Si), which leaves", "length_ang": 2.361, "bond_order": 0.81, "charge": -0.23}, {"atoms": "Si2–O1", "group": "OH", "length_ang": 1.774, "bond_order": 0.53, "charge": -0.86, "hydrogen_bonds_accepted": 2, "angle_from_the_leaving_atom": 96}, {"atoms": "Si2–O3", "group": "OH", "length_ang": 1.684, "bond_order": 0.71, "charge": -0.92, "hydrogen_bonds_accepted": 0, "angle_from_the_leaving_atom": 120}, {"atoms": "Si2–O4", "group": "OH", "length_ang": 1.696, "bond_order": 0.68, "charge": -0.88, "hydrogen_bonds_accepted": 1, "angle_from_the_leaving_atom": 119}, {"atoms": "Si2–F9", "group": "F", "length_ang": 1.776, "bond_order": 0.44, "charge": -0.67, "hydrogen_bonds_accepted": 0, "angle_from_the_leaving_atom": 87}]}, {"point": "saddle 2", "what": "Between the two ends of its descents, Si2–Si5 breaks.", "unstable_mode_per_cm": "38i", "that_mode_mostly_changes": ["Si2–Si5"], "free_energy_at_25_C_kJ_per_mol": {"ωB97M-V": 29.0, "PBE0-D3(BJ)": 31.7, "r²SCAN-D4": 25.8, "LC-ωPBE-D3(BJ)": 52.2, "ωB97M-V in C-PCM": 24.1}, "energy_without_thermal_terms_by_ωB97M-V_kJ_per_mol": -50.3, "centre": "Si2", "centre's_charge": 1.84, "centre's_neighbours": [{"atoms": "Si2–Si5", "group": "Si(Ge)(Si)(Si), which leaves", "length_ang": 2.928, "bond_order": 0.36, "charge": -0.47}, {"atoms": "Si2–O1", "group": "OH", "length_ang": 1.651, "bond_order": 0.75, "charge": -0.9, "hydrogen_bonds_accepted": 0, "angle_from_the_leaving_atom": 88}, {"atoms": "Si2–O3", "group": "OH", "length_ang": 1.665, "bond_order": 0.71, "charge": -0.87, "hydrogen_bonds_accepted": 1, "angle_from_the_leaving_atom": 85}, {"atoms": "Si2–O4", "group": "OH", "length_ang": 1.663, "bond_order": 0.71, "charge": -0.87, "hydrogen_bonds_accepted": 1, "angle_from_the_leaving_atom": 85}, {"atoms": "Si2–F9", "group": "F", "length_ang": 1.659, "bond_order": 0.53, "charge": -0.61, "hydrogen_bonds_accepted": 1, "angle_from_the_leaving_atom": 177}]}, {"point": "intermediate 2", "what": "an intermediate with the bond broken and a new group on the centre", "molecules": "SiH₃O₃F + GeSi₃H₉⁻ + 3 H₂O", "free_energy_at_25_C_kJ_per_mol": {"ωB97M-V": -11.4, "PBE0-D3(BJ)": -8.4, "r²SCAN-D4": -15.3, "LC-ωPBE-D3(BJ)": 19.2, "ωB97M-V in C-PCM": -16.5}, "energy_without_thermal_terms_by_ωB97M-V_kJ_per_mol": -88.6, "centre": "Si2", "centre's_charge": 1.99, "centre's_neighbours": [{"atoms": "Si2–Si5", "group": "Si(Ge)(Si)(Si), which leaves", "length_ang": 4.074, "bond_order": 0, "charge": -0.47}, {"atoms": "Si2–O1", "group": "OH", "length_ang": 1.618, "bond_order": 0.8, "charge": -0.94, "hydrogen_bonds_accepted": 0, "angle_from_the_leaving_atom": 86}, {"atoms": "Si2–O3", "group": "OH", "length_ang": 1.618, "bond_order": 0.79, "charge": -0.94, "hydrogen_bonds_accepted": 0, "angle_from_the_leaving_atom": 90}, {"atoms": "Si2–O4", "group": "OH", "length_ang": 1.634, "bond_order": 0.74, "charge": -0.91, "hydrogen_bonds_accepted": 1, "angle_from_the_leaving_atom": 49}, {"atoms": "Si2–F9", "group": "F", "length_ang": 1.614, "bond_order": 0.61, "charge": -0.59, "hydrogen_bonds_accepted": 0, "angle_from_the_leaving_atom": 152}]}, {"point": "saddle 3", "what": "Between the two ends of its descents, H15 moves from O4 to Si5.", "unstable_mode_per_cm": "1554i", "that_mode_mostly_changes": ["O4–H15", "Si5–H15"], "free_energy_at_25_C_kJ_per_mol": {"ωB97M-V": 8.6, "PBE0-D3(BJ)": 6.3, "r²SCAN-D4": -8.7, "LC-ωPBE-D3(BJ)": 29.8, "ωB97M-V in C-PCM": 7.8}, "energy_without_thermal_terms_by_ωB97M-V_kJ_per_mol": -56.1, "centre": "Si2", "centre's_charge": 1.95, "centre's_neighbours": [{"atoms": "Si2–Si5", "group": "Si(Ge)(Si)(Si), which leaves", "length_ang": 4.012, "bond_order": 0, "charge": -0.28}, {"atoms": "Si2–O1", "group": "OH", "length_ang": 1.635, "bond_order": 0.76, "charge": -0.95, "hydrogen_bonds_accepted": 0, "angle_from_the_leaving_atom": 85}, {"atoms": "Si2–O3", "group": "OH", "length_ang": 1.632, "bond_order": 0.76, "charge": -0.95, "hydrogen_bonds_accepted": 0, "angle_from_the_leaving_atom": 97}, {"atoms": "Si2–O4", "group": "OH", "length_ang": 1.602, "bond_order": 0.86, "charge": -1.02, "hydrogen_bonds_accepted": 1, "angle_from_the_leaving_atom": 45}, {"atoms": "Si2–F9", "group": "F", "length_ang": 1.627, "bond_order": 0.59, "charge": -0.6, "hydrogen_bonds_accepted": 0, "angle_from_the_leaving_atom": 153}], "other_changing_bonds": [{"atoms": "O4–H15", "length_ang": 1.306, "bond_order": 0.33}, {"atoms": "Si5–H15", "length_ang": 1.791, "bond_order": 0.58}], "other_imaginary_modes_counted_as_real_per_cm": ["13i"]}, {"point": "the products' complex", "molecules": "SiH₂O₃F⁻ + GeSi₃H₁₀ + 3 H₂O", "free_energy_at_25_C_kJ_per_mol": {"ωB97M-V": -71.4, "PBE0-D3(BJ)": -51.6, "r²SCAN-D4": -70.1, "LC-ωPBE-D3(BJ)": -52.8, "ωB97M-V in C-PCM": -69.7}, "energy_without_thermal_terms_by_ωB97M-V_kJ_per_mol": -138.0, "centre": "Si2", "centre's_charge": 1.92, "centre's_neighbours": [{"atoms": "Si2–Si5", "group": "SiH(Ge)(Si)(Si), which leaves", "length_ang": 4.093, "bond_order": 0, "charge": 0.04}, {"atoms": "Si2–O1", "group": "OH", "length_ang": 1.639, "bond_order": 0.74, "charge": -0.95, "hydrogen_bonds_accepted": 0}, {"atoms": "Si2–O3", "group": "OH", "length_ang": 1.655, "bond_order": 0.7, "charge": -0.93, "hydrogen_bonds_accepted": 0}, {"atoms": "Si2–O4", "group": "O", "length_ang": 1.574, "bond_order": 0.99, "charge": -1.1, "hydrogen_bonds_accepted": 2}, {"atoms": "Si2–F9", "group": "F", "length_ang": 1.638, "bond_order": 0.58, "charge": -0.61, "hydrogen_bonds_accepted": 0}], "imaginary_modes_counted_as_real_per_cm": ["42i"]}], "barrier": {"at_25_C_kJ_per_mol": {"ωB97M-V": 36.5, "PBE0-D3(BJ)": 43.9, "r²SCAN-D4": 36.7, "LC-ωPBE-D3(BJ)": 52.2, "ωB97M-V in C-PCM": 42.6}, "range_over_the_methods_kJ_per_mol": 15.7, "that_range_as_percent_of_ωB97M-V's_barrier": 43, "by_ωB97M-V_it_runs": "from the separate reactants to saddle 1", "its_parts_by_ωB97M-V_kJ_per_mol": {"energy_in_a_vacuum": -134.0, "the_continuum": 85.4, "zero_point_energy": 19.0, "thermal_enthalpy": -6.5, "minus_T_times_entropy": 72.7}, "the_same_rise_by_the_structures'_B3LYP-D4_kJ_per_mol": 53.2}, "rates": [{"celsius": 25, "barrier_by_ωB97M-V_kJ_per_mol": 36.5, "log10_of_the_rate_per_second_with_1_mol_per_L_of_etchant": {"ωB97M-V": 6.4, "PBE0-D3(BJ)": 5.1, "r²SCAN-D4": 6.4, "LC-ωPBE-D3(BJ)": 3.7, "ωB97M-V in C-PCM": 5.3}, "log10_of_the_dilute_rate_constant_from_the_separate_reactants_by_ωB97M-V_L_per_mol_s": 6.4}, {"celsius": 80, "barrier_by_ωB97M-V_kJ_per_mol": 49.0, "log10_of_the_rate_per_second_with_1_mol_per_L_of_etchant": {"ωB97M-V": 5.6, "PBE0-D3(BJ)": 4.5, "r²SCAN-D4": 5.6, "LC-ωPBE-D3(BJ)": 3.4, "ωB97M-V in C-PCM": 4.7}}], "net_reaction": {"about": "That bond's reaction with the neutral reagent, between separate molecules in the continuum with no explicit water, each at 1 mol/L but for water, which is pure. Against eight measured equilibria, ωB97M-V's net reactions are 28 kJ/mol (109%) too favourable for the four in which HF replaces a borate's OH, and 6 (47%) off on average for the rest. Against the NBS tables (Wagman et al., J. Phys. Chem. Ref. Data 11, Suppl. 2, 1982), ωB97M-V in SMD hydrates a lone HF 14 kJ/mol (43%) too weakly, and a water 4 kJ/mol (16%) too strongly, which by itself makes the side with HF too high.", "smiles": "F + O[Si](O)(O)[Si]([SiH3])([SiH3])[GeH3] >> O[Si](O)(O)F + [SiH3][SiH]([SiH3])[GeH3]", "free_energy_at_25_C_kJ_per_mol": {"ωB97M-V": -149.5, "PBE0-D3(BJ)": -128.3, "r²SCAN-D4": -146.7, "LC-ωPBE-D3(BJ)": -132.5, "CCSD(T)": -148.2, "ωB97M-V in C-PCM": -151.3}, "energy_without_thermal_terms_by_ωB97M-V_kJ_per_mol": -132.8}, "starts_in_the_search": 9000, "series": ["Si(OH)₃ bound to a larger piece of Si or SiGe, in which what changes is the group that leaves", "Si(OH)₃–Si(SiH₃)₂GeH₃ with each etchant"], "structures_ang": {"the separate cluster": ["O -0.072 -0.999 -2.744", "Si -0.601 0.188 -1.729", "O -2.232 0.014 -1.905", "O -0.088 1.682 -2.201", "Si 0.145 -0.071 0.465", "Si -0.817 1.595 1.802", "Si 2.479 0.127 0.483", "Ge -0.511 -2.241 1.233", "H 0.883 -1.128 -2.843", "H -2.814 0.622 -1.426", "H -0.296 1.999 -3.095", "H -0.419 1.421 3.224", "H -0.378 2.942 1.352", "H -2.300 1.531 1.718", "H 3.085 -0.851 -0.460", "H 2.890 1.495 0.069", "H 3.021 -0.135 1.843", "H -2.045 -2.389 1.180", "H 0.118 -3.336 0.347", "H -0.048 -2.464 2.687"], "the reactants' complex": ["O 0.515 -1.146 -1.035", "Si -0.133 0.274 -0.529", "O 1.049 1.256 0.075", "O -0.864 1.083 -1.758", "Si -1.724 -0.196 1.114", "Si -3.076 -1.993 0.470", "Si -3.038 1.687 1.562", "Ge -0.472 -0.779 3.071", "F 3.048 -1.328 -1.118", "O 3.048 -0.191 1.212", "O 3.291 0.701 -2.719", "O 0.897 1.477 -3.775", "H 1.518 -1.246 -1.090", "H 1.778 0.809 0.578", "H -0.280 1.261 -2.545", "H -4.082 -2.315 1.518", "H -3.807 -1.678 -0.788", "H -2.251 -3.208 0.234", "H -3.843 2.062 0.368", "H -2.177 2.845 1.923", "H -3.976 1.439 2.690", "H -1.361 -1.428 4.154", "H 0.654 -1.775 2.715", "H 0.186 0.477 3.681", "H 2.631 -0.803 1.838", "H 3.132 -0.704 0.359", "H 3.618 1.431 -2.171", "H 3.222 -0.078 -2.096", "H 0.728 0.890 -4.529", "H 1.769 1.175 -3.405"], "saddle 1": ["O 0.180 2.647 0.414", "Si 0.263 1.197 1.252", "O -0.332 1.774 2.693", "O 1.920 0.926 1.174", "Si -1.113 -0.239 0.023", "Si -2.190 -1.816 1.369", "Si -2.749 1.002 -1.108", "Ge 0.100 -1.402 -1.684", "F 0.418 -0.646 2.503", "O 0.999 2.400 -2.234", "O 1.825 -2.693 1.735", "O 3.101 0.889 -1.308", "H 0.435 2.605 -0.537", "H -0.352 1.055 3.346", "H 2.162 0.122 1.661", "H -1.329 -2.985 1.683", "H -2.659 -1.212 2.644", "H -3.400 -2.347 0.674", "H -3.542 1.841 -0.167", "H -2.138 1.912 -2.116", "H -3.708 0.119 -1.829", "H 0.305 -0.513 -2.931", "H 1.500 -1.849 -1.204", "H -0.659 -2.669 -2.140", "H 1.780 1.833 -2.018", "H 0.375 1.800 -2.671", "H 1.258 -1.926 2.022", "H 1.791 -2.669 0.768", "H 3.027 -0.026 -1.621", "H 2.729 0.868 -0.393"], "intermediate 1": ["O 1.478 0.319 0.247", "Si 0.348 -1.042 0.109", "O 1.150 -1.472 -1.308", "O 0.852 -1.651 1.609", "Si -1.600 0.289 0.012", "Si -3.359 -0.693 1.205", "Si -2.315 0.420 -2.213", "Ge -1.340 2.538 0.790", "F -0.717 -2.451 -0.078", "O 1.561 2.103 -1.827", "O 4.123 -0.188 -0.106", "O 3.605 -2.135 1.885", "H 3.941 -1.518 1.200", "H 0.759 -2.250 -1.730", "H 0.366 -2.447 1.868", "H -4.512 0.238 1.359", "H -3.864 -1.918 0.527", "H -2.926 -1.087 2.575", "H -2.522 -0.940 -2.783", "H -3.600 1.162 -2.351", "H -1.308 1.115 -3.061", "H -0.407 2.605 2.023", "H -2.691 3.166 1.204", "H -0.728 3.460 -0.291", "H 1.512 1.459 -1.078", "H 0.791 2.676 -1.693", "H 3.153 0.011 -0.026", "H 4.221 -0.587 -0.983", "H 1.397 0.816 1.073", "H 2.633 -1.998 1.842"], "saddle 2": ["O -1.787 -0.625 2.364", "Si -0.435 0.111 1.767", "O -0.555 1.616 1.064", "O 0.964 -0.765 1.560", "Si -1.161 -0.899 -0.885", "Si -1.152 -3.202 -1.323", "Si -3.131 -0.221 -1.959", "Ge 0.512 -0.120 -2.428", "F 0.045 0.718 3.235", "O 1.801 2.753 -0.048", "O 2.590 1.933 3.754", "O 3.316 0.828 1.273", "H -2.311 -1.108 1.709", "H -1.034 1.637 0.222", "H 0.982 -1.349 0.787", "H 0.128 -3.833 -0.880", "H -1.321 -3.584 -2.758", "H -2.238 -3.908 -0.579", "H -3.271 1.266 -1.950", "H -4.343 -0.754 -1.269", "H -3.257 -0.636 -3.390", "H 0.400 -0.645 -3.886", "H 0.506 1.430 -2.546", "H 1.943 -0.492 -1.956", "H 1.691 2.532 -0.987", "H 0.977 2.423 0.372", "H 1.678 1.597 3.727", "H 2.970 1.591 2.913", "H 2.896 1.533 0.727", "H 2.595 0.172 1.371"], "intermediate 2": ["O 0.120 -2.559 -1.490", "Si -1.322 -1.924 -1.856", "O -1.207 -0.974 -3.161", "O -2.067 -1.241 -0.573", "Si -0.236 1.190 0.535", "Si 0.073 3.338 -0.360", "Si -0.175 1.799 2.804", "Ge 2.066 0.484 0.402", "F -2.338 -3.098 -2.297", "O 0.841 0.744 -3.296", "O 0.690 -3.080 1.054", "O -1.838 -2.477 1.950", "H 1.486 0.482 -2.615", "H 0.564 1.636 -3.027", "H -1.603 -0.413 -0.216", "H -1.141 4.199 -0.205", "H 0.322 3.295 -1.838", "H 1.204 4.154 0.188", "H 0.959 2.670 3.252", "H -1.411 2.531 3.223", "H -0.113 0.598 3.695", "H 2.373 -0.743 1.314", "H 2.488 0.003 -1.020", "H 3.162 1.523 0.791", "H -0.452 -0.326 -3.217", "H -2.059 -2.051 1.093", "H -0.170 -2.868 1.496", "H 0.342 -2.777 -0.538", "H 1.290 -2.363 1.318", "H -1.850 -1.752 2.594"], "saddle 3": ["O 0.090 -2.583 -1.409", "Si -1.337 -1.874 -1.775", "O -1.175 -1.092 -3.198", "O -1.953 -1.024 -0.564", "Si -0.017 1.121 0.545", "Si -0.040 3.283 -0.372", "Si -0.171 1.511 2.856", "Ge 2.287 0.472 0.307", "F -2.393 -3.055 -2.150", "O 0.830 0.718 -3.387", "O 0.579 -2.971 1.227", "O -1.972 -2.207 1.864", "H 1.509 0.498 -2.726", "H 0.526 1.605 -3.130", "H -1.162 -0.085 -0.119", "H -1.355 3.960 -0.170", "H 0.184 3.252 -1.850", "H 0.998 4.203 0.181", "H 0.840 2.469 3.396", "H -1.507 2.057 3.236", "H 0.000 0.244 3.626", "H 2.640 -0.768 1.171", "H 2.651 0.076 -1.150", "H 3.313 1.566 0.708", "H -0.452 -0.417 -3.268", "H -2.053 -1.747 0.985", "H -0.294 -2.685 1.595", "H 0.294 -2.741 -0.449", "H 1.205 -2.277 1.492", "H -2.066 -1.508 2.528"], "the products' complex": ["O 0.684 -2.391 -1.303", "Si -0.607 -1.733 -2.070", "O -0.170 -0.280 -2.732", "O -1.957 -1.626 -1.268", "Si 0.664 1.148 0.546", "Si 0.039 3.148 -0.499", "Si 0.872 1.455 2.860", "Ge 2.764 0.399 -0.322", "F -0.779 -2.714 -3.371", "O -3.101 0.757 -0.966", "O 0.576 -2.685 1.389", "O -2.067 -2.082 1.312", "H -3.952 0.698 -1.424", "H -2.672 -0.137 -1.108", "H -0.381 0.124 0.314", "H -0.097 2.965 -1.968", "H 1.076 4.186 -0.254", "H -1.255 3.651 0.035", "H 1.257 0.175 3.516", "H 1.920 2.466 3.162", "H -0.408 1.916 3.461", "H 3.183 -0.948 0.300", "H 2.732 0.242 -1.857", "H 3.853 1.440 0.020", "H 0.773 -0.135 -2.899", "H -2.278 -1.233 1.727", "H -0.378 -2.434 1.500", "H 0.677 -2.457 -0.314", "H 1.077 -2.025 1.892", "H -2.044 -1.891 0.320"]}, "run_times": ["search by a learned potential (OrbMol-v2) plus a model of solvation (30 atoms): 917 s on 32 vCPUs (AMD EPYC).", "convergence of saddles, with the descents to their ends, by B3LYP-D4 in C-PCM water, in PySCF, 3 runs (30 atoms): 1,015 to 1,186 s each on 16 vCPUs (AMD EPYC, Intel Xeon).", "relaxation of the lowest candidates by B3LYP-D4 in C-PCM water, in PySCF, 4 runs (30 atoms): 564 to 1,104 s each on 16 vCPUs (AMD EPYC, Intel Xeon).", "vibrations by B3LYP-D4 in C-PCM water, in PySCF, 7 runs (30 atoms): 792 to 1,120 s each on 32 vCPUs (AMD EPYC, Intel Xeon).", "search by a learned potential (OrbMol-v2) plus a model of solvation, 3 runs (10 to 20 atoms): 148 to 290 s each on 16 vCPUs (AMD EPYC, Intel Xeon).", "relaxation of the lowest candidates by B3LYP-D4 in C-PCM water, in PySCF (20 atoms): 369 s on 8 vCPUs (Intel Xeon).", "vibrations by B3LYP-D4 in C-PCM water, in PySCF, 2 runs (14 to 20 atoms): 124 to 409 s each on 16 vCPUs (AMD EPYC).", "relaxation of the lowest candidates by B3LYP-D4 in C-PCM water, in PySCF, 4 runs (2 to 14 atoms): 12 to 149 s each on 4 vCPUs (AMD EPYC, Intel Xeon).", "vibrations by B3LYP-D4 in C-PCM water, in PySCF, 3 runs (2 to 10 atoms): 7 to 75 s each on 4 vCPUs (AMD EPYC, Intel Xeon).", "search by a learned potential (OrbMol-v2) plus a model of solvation, 2 runs (2 to 8 atoms): 11 to 142 s each on 4 vCPUs (AMD EPYC).", "def2-TZVPD single points in PySCF, in four functionals in SMD water, and in ωB97M-V also in C-PCM and a vacuum, 7 runs (30 atoms): 730 to 1,090 s each on 8 vCPUs (AMD EPYC, Intel Xeon).", "def2-TZVPD single points in PySCF, in four functionals in SMD water, and in ωB97M-V also in C-PCM and a vacuum, 5 runs (2 to 20 atoms): 11 to 470 s each on 4 vCPUs (AMD EPYC, Intel Xeon)."]}